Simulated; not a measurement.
{"pair": "N–Mg", "atomic_numbers": [7, 12], "series": ["Short-range repulsion between N and another atom", "Short-range repulsion between Mg and another atom"], "about": "The energy of two neutral atoms as they're pushed together, over that of the separate atoms in the same method. It sets how an ion scatters and slows in plasma etching, sputtering and implantation. Each value is that of the lowest electronic state found with the nuclei at rest. A real collision can be too fast to stay in that state, and can eject electrons, and in a solid the neighbours change the last few eV.", "method": "All-electron calculations in PySCF, spin-unrestricted, with scalar relativity (spin-free X2C), Gaussian nuclei, density fitting and no spin–orbit coupling. The basis is Dyall's uncontracted all-electron triple-zeta one, to which we added even-tempered diffuse functions, and d and f functions in its gaps. It has no counterpoise correction. Of the functionals, r²SCAN is the main one, and only ωB97M-V has a term for dispersion.", "search": "At each distance r²SCAN searched the spins and the numbers of filled σ, π, δ and φ orbitals, in the like double-zeta basis, with real orbitals and the symmetry C2v. It moved one electron at a time, tried the neighbouring distances' configurations and orbitals, and tried opposite spins on the two atoms. The other methods ranked up to twelve of its configurations within 2 eV of its lowest, in that basis. Its own lowest few and each of theirs were then run in the triple-zeta basis, where each method gives its lowest. They all start from r²SCAN's orbitals, so they can miss a state that it puts higher or lacks, as where Hartree–Fock would part the two spins further, or slide into another of the same symmetry. No solution's stability was tested, so one may be a saddle point, and too high. For each free atom, up to eight within 2 eV were run in every method. A d-block atom was also run from every high-spin filling of its s and d orbitals, and of their hybrids. Under about 100 eV, Hartree–Fock then made a like search of its own for the pair, and gives the lower of its two results. MP2 and CCSD(T) weren't run on that search's states.", "correlated_methods": "CCSD(T) is unrestricted MP2 in the triple-zeta basis, plus the difference between CCSD(T) and MP2 in the double-zeta one, without its highest empty orbitals. For the pair it's the lowest over the configurations that are lowest in r²SCAN, ωB97M-V or MP2. A run with an amplitude over 0.6 has broken down, and isn't counted, for the pair or for an atom. CCSD(T) also needs the same Hartree–Fock determinant in both bases. So under 100 eV it isn't given where a jump in the difference between their MP2 correlation energies suggests otherwise, as at about 0.2% of points. MP2 and CCSD(T) correlate all 19 electrons.", "formulas": "ZBL, Kr–C and Molière aren't calculations of this pair. They're the general screened Coulomb formulas that simulators of sputtering and implantation use, with the last two on Firsov's screening length, as in SDTrimSP's manual (Mutzke et al., report IPP 2019-02).", "numerical_checks": "A sample of 89 pairs was searched again, about twice as widely. Atoms with open d shells are the hardest to search, and there is one such atom in 39 of those pairs, and two in 14. Of the sample's 1845 distances, the second search was over 0.05 eV lower at 5 (at worst by 0.08 eV, for Mg–La at 2.2 Å, or 4% of its energy of 2.11 eV), and the first at 4 (at worst by 0.12 eV, for Br–Zr at 2 Å, or 7.1% of its energy of -1.67 eV). At 24 test geometries of 12 pairs, a much finer grid, exact integrals on the same density, and dropping fewer nearly dependent functions each moved r²SCAN's repulsion by at most 0.004 eV, and at most 0.7%.", "lab_check": "This sort of pair hasn't been checked against measurements, which we have only for pairs of noble gases. Pairs of noble gases missed our check against 26 curves of 14 pairs, which were fitted to the scattering of fast beams between 1954 and 1974, and mostly come from one review (Leonas, Sov. Phys. Usp. 15, 266 (1973)). At the middles of those curves, from 0.4 to 78 eV, r²SCAN's closest approach is off by a mean 5.4% (the mark was 5%, the signed mean is +3.7% and the worst 13%), CCSD(T)'s by 5.4% and the ZBL formula's by 9.7%. In its changes between pairs, of a mean 0.61 Å, r²SCAN is off by 21% (the mark was a third), with the right sign in 219 of the 222 over 0.1 Å.", "doubts": ["Some of these results are doubtful; see the notes after them."], "free_atoms_in_r²SCAN": {"N": {"spin": 3, "highest_filled_level_eV": -8.89}, "Mg": {"spin": 0, "highest_filled_level_eV": -4.82}}, "energies_eV": [{"distance_Å": 0.07, "r²SCAN": 10905.7, "LDA": 10901.4, "PBE0": 10906.5, "ωB97M-V": 10908.8, "Hartree–Fock": 10911.7, "MP2": 10907.6, "CCSD(T)": 10908.0, "ZBL": 10547.5, "Kr–C": 11051.8, "Molière": 10512.6}, {"distance_Å": 0.1, "r²SCAN": 6478.7, "LDA": 6473.3, "PBE0": 6478.7, "ωB97M-V": 6480.9, "Hartree–Fock": 6483.3, "MP2": 6479.4, "CCSD(T)": 6479.8, "ZBL": 6217.8, "Kr–C": 6565.1, "Molière": 6261.0}, {"distance_Å": 0.125, "r²SCAN": 4547.4, "LDA": 4541.7, "PBE0": 4547.1, "ωB97M-V": 4549.0, "Hartree–Fock": 4551.2, "MP2": 4547.4, "CCSD(T)": 4547.8, "ZBL": 4357.3, "Kr–C": 4627.1, "Molière": 4421.9}, {"distance_Å": 0.15, "r²SCAN": 3353.8, "LDA": 3347.8, "PBE0": 3353.3, "ωB97M-V": 3354.9, "Hartree–Fock": 3358.2, "MP2": 3353.9, "CCSD(T)": 3354.2, "ZBL": 3203.8, "Kr–C": 3423.8, "Molière": 3276.8}, {"distance_Å": 0.2, "r²SCAN": 2033.4, "LDA": 2027.0, "PBE0": 2032.8, "ωB97M-V": 2034.2, "Hartree–Fock": 2037.8, "MP2": 2033.8, "CCSD(T)": 2034.0, "ZBL": 1900.3, "Kr–C": 2063.3, "Molière": 1980.2}, {"distance_Å": 0.25, "r²SCAN": 1340.2, "LDA": 1334.6, "PBE0": 1339.9, "ωB97M-V": 1340.9, "Hartree–Fock": 1345.4, "MP2": 1341.6, "CCSD(T)": 1341.8, "ZBL": 1221.1, "Kr–C": 1352.1, "Molière": 1304.8}, {"distance_Å": 0.3, "r²SCAN": 917.2, "LDA": 912.6, "PBE0": 917.0, "ωB97M-V": 917.9, "Hartree–Fock": 922.1, "MP2": 918.6, "CCSD(T)": 918.7, "ZBL": 827.2, "Kr–C": 935.9, "Molière": 912.6}, {"distance_Å": 0.35, "r²SCAN": 640.4, "LDA": 636.4, "PBE0": 640.1, "ωB97M-V": 640.9, "Hartree–Fock": 644.7, "MP2": 641.4, "CCSD(T)": 641.4, "ZBL": 582.4, "Kr–C": 673.2, "Molière": 666.9}, {"distance_Å": 0.4, "r²SCAN": 454.5, "LDA": 451.1, "PBE0": 454.6, "ωB97M-V": 455.2, "Hartree–Fock": 458.4, "MP2": 455.5, "CCSD(T)": 455.6, "ZBL": 422.4, "Kr–C": 498.3, "Molière": 503.8}, {"distance_Å": 0.45, "r²SCAN": 327.8, "LDA": 324.6, "PBE0": 327.7, "ωB97M-V": 328.4, "Hartree–Fock": 331.5, "MP2": 328.4, "CCSD(T)": 328.7, "ZBL": 313.8, "Kr–C": 377.1, "Molière": 390.5}, {"distance_Å": 0.5, "r²SCAN": 240.2, "LDA": 237.2, "PBE0": 240.1, "ωB97M-V": 240.7, "Hartree–Fock": 243.5, "MP2": 240.6, "CCSD(T)": 241.0, "ZBL": 237.9, "Kr–C": 290.5, "Molière": 308.8}, {"distance_Å": 0.6, "r²SCAN": 135.5, "LDA": 132.9, "PBE0": 135.4, "ωB97M-V": 135.9, "Hartree–Fock": 138.3, "MP2": 135.8, "CCSD(T)": 136.2, "ZBL": 143.4, "Kr–C": 179.9, "Molière": 201.9}, {"distance_Å": 0.7, "r²SCAN": 81.77, "LDA": 79.51, "PBE0": 81.57, "ωB97M-V": 82.07, "Hartree–Fock": 84.22, "MP2": 81.97, "CCSD(T)": 82.33, "ZBL": 90.88, "Kr–C": 116.4, "Molière": 137.6}, {"distance_Å": 0.8, "r²SCAN": 52.49, "LDA": 50.58, "PBE0": 52.34, "ωB97M-V": 52.72, "Hartree–Fock": 54.8, "MP2": 52.71, "CCSD(T)": 53.03, "ZBL": 59.81, "Kr–C": 78.01, "Molière": 96.4}, {"distance_Å": 0.9, "r²SCAN": 35.24, "LDA": 33.68, "PBE0": 35.16, "ωB97M-V": 35.42, "Hartree–Fock": 37.46, "MP2": 35.5, "CCSD(T)": 35.76, "ZBL": 40.53, "Kr–C": 53.75, "Molière": 68.88}, {"distance_Å": 1.0, "r²SCAN": 24.06, "LDA": 22.74, "PBE0": 24.04, "ωB97M-V": 24.2, "Hartree–Fock": 26.22, "MP2": 24.36, "CCSD(T)": 24.53, "ZBL": 28.11, "Kr–C": 37.89, "Molière": 49.93}, {"distance_Å": 1.1, "r²SCAN": 16.23, "LDA": 15.01, "PBE0": 16.26, "ωB97M-V": 16.37, "Hartree–Fock": 18.43, "MP2": 16.65, "CCSD(T)": 16.68, "ZBL": 19.87, "Kr–C": 27.22, "Molière": 36.6}, {"distance_Å": 1.2, "r²SCAN": 10.57, "LDA": 9.423, "PBE0": 10.68, "ωB97M-V": 10.79, "Hartree–Fock": 13.01, "MP2": 11.25, "CCSD(T)": 11.07, "ZBL": 14.27, "Kr–C": 19.87, "Molière": 27.07}, {"distance_Å": 1.3, "r²SCAN": 6.613, "LDA": 5.574, "PBE0": 6.78, "ωB97M-V": 6.894, "Hartree–Fock": 8.326, "MP2": 7.38, "CCSD(T)": 7.153, "ZBL": 10.4, "Kr–C": 14.69, "Molière": 20.17}, {"distance_Å": 1.4, "r²SCAN": 3.661, "LDA": 2.897, "PBE0": 3.78, "ωB97M-V": 4.082, "Hartree–Fock": 5.109, "MP2": 4.244, "CCSD(T)": 4.193, "ZBL": 7.664, "Kr–C": 10.98, "Molière": 15.12}, {"distance_Å": 1.5, "r²SCAN": 1.661, "LDA": 0.968, "PBE0": 1.81, "ωB97M-V": 2.101, "Hartree–Fock": 3.09, "MP2": 2.275, "CCSD(T)": 2.202, "ZBL": 5.713, "Kr–C": 8.283, "Molière": 11.39}, {"distance_Å": 1.6, "r²SCAN": 0.461, "LDA": -0.171, "PBE0": 0.631, "ωB97M-V": 0.911, "Hartree–Fock": 1.879, "MP2": 1.093, "CCSD(T)": 1.006, "ZBL": 4.303, "Kr–C": 6.296, "Molière": 8.62}, {"distance_Å": 1.8, "r²SCAN": -0.514, "LDA": -1.044, "PBE0": -0.448, "ωB97M-V": -0.195, "Hartree–Fock": 0.596, "MP2": -0.127, "CCSD(T)": -0.029, "ZBL": 2.509, "Kr–C": 3.704, "Molière": 4.994}, {"distance_Å": 2.0, "r²SCAN": -0.95, "LDA": -1.248, "PBE0": -0.856, "ωB97M-V": -0.616, "Hartree–Fock": 0.209, "MP2": -0.5, "CCSD(T)": -0.441, "ZBL": 1.512, "Kr–C": 2.221, "Molière": 2.93}], "closest_approach": {"about": "The turning point of a head-on collision with that energy in the centre-of-mass frame, by interpolating each method's energies.", "values": [{"energy_eV": 1, "distance_Å": {"r²SCAN": 1.547, "LDA": 1.498, "PBE0": 1.562, "ωB97M-V": 1.59, "Hartree–Fock": 1.71, "MP2": 1.61, "CCSD(T)": 1.601, "ZBL": 2.173, "Kr–C": 2.323, "Molière": 2.414}, "formulas'_errors_in_%_of_r²SCAN's_distance": {"ZBL": 40.4, "Kr–C": 50.1, "Molière": 56.0}, "of_the_methods_but_Hartree–Fock": {"spread_in_%_of_r²SCAN's_distance": 7.3, "against_ZBL": "all stop the atoms closer together"}}, {"energy_eV": 3, "distance_Å": {"r²SCAN": 1.428, "LDA": 1.396, "PBE0": 1.434, "ωB97M-V": 1.449, "Hartree–Fock": 1.506, "MP2": 1.457, "CCSD(T)": 1.454, "ZBL": 1.732, "Kr–C": 1.882, "Molière": 1.991}, "formulas'_errors_in_%_of_r²SCAN's_distance": {"ZBL": 21.3, "Kr–C": 31.7, "Molière": 39.4}, "of_the_methods_but_Hartree–Fock": {"spread_in_%_of_r²SCAN's_distance": 4.3, "against_ZBL": "all stop the atoms closer together"}}, {"energy_eV": 10, "distance_Å": {"r²SCAN": 1.212, "LDA": 1.188, "PBE0": 1.215, "ωB97M-V": 1.218, "Hartree–Fock": 1.261, "MP2": 1.229, "CCSD(T)": 1.224, "ZBL": 1.313, "Kr–C": 1.433, "Molière": 1.547}, "formulas'_errors_in_%_of_r²SCAN's_distance": {"ZBL": 8.3, "Kr–C": 18.2, "Molière": 27.6}, "of_the_methods_but_Hartree–Fock": {"spread_in_%_of_r²SCAN's_distance": 3.4, "against_ZBL": "all stop the atoms closer together"}}, {"energy_eV": 30, "distance_Å": {"r²SCAN": 0.942, "LDA": 0.929, "PBE0": 0.942, "ωB97M-V": 0.943, "Hartree–Fock": 0.962, "MP2": 0.944, "CCSD(T)": 0.946, "ZBL": 0.982, "Kr–C": 1.07, "Molière": 1.166}, "formulas'_errors_in_%_of_r²SCAN's_distance": {"ZBL": 4.2, "Kr–C": 13.6, "Molière": 23.7}, "of_the_methods_but_Hartree–Fock": {"spread_in_%_of_r²SCAN's_distance": 1.8, "against_ZBL": "all stop the atoms closer together"}}, {"energy_eV": 100, "distance_Å": {"r²SCAN": 0.659, "LDA": 0.654, "PBE0": 0.658, "ωB97M-V": 0.659, "Hartree–Fock": 0.664, "MP2": 0.659, "CCSD(T)": 0.66, "ZBL": 0.678, "Kr–C": 0.737, "Molière": 0.789}, "formulas'_errors_in_%_of_r²SCAN's_distance": {"ZBL": 3.0, "Kr–C": 11.9, "Molière": 19.9}, "of_the_methods_but_Hartree–Fock": {"spread_in_%_of_r²SCAN's_distance": 0.9, "against_ZBL": "all stop the atoms closer together"}}, {"energy_eV": 300, "distance_Å": {"r²SCAN": 0.464, "LDA": 0.4623, "PBE0": 0.464, "ωB97M-V": 0.4643, "Hartree–Fock": 0.4659, "MP2": 0.4643, "CCSD(T)": 0.4645, "ZBL": 0.4579, "Kr–C": 0.4937, "Molière": 0.506}, "formulas'_errors_in_%_of_r²SCAN's_distance": {"ZBL": -1.3, "Kr–C": 6.4, "Molière": 9.1}, "of_the_methods_but_Hartree–Fock": {"spread_in_%_of_r²SCAN's_distance": 0.5, "against_ZBL": "all stop the atoms farther apart"}}, {"energy_eV": 1000, "distance_Å": {"r²SCAN": 0.2883, "LDA": 0.2877, "PBE0": 0.2883, "ωB97M-V": 0.2884, "Hartree–Fock": 0.289, "MP2": 0.2885, "CCSD(T)": 0.2885, "ZBL": 0.2749, "Kr–C": 0.2905, "Molière": 0.2865}, "formulas'_errors_in_%_of_r²SCAN's_distance": {"ZBL": -4.6, "Kr–C": 0.8, "Molière": -0.6}, "of_the_methods_but_Hartree–Fock": {"spread_in_%_of_r²SCAN's_distance": 0.3, "against_ZBL": "all stop the atoms farther apart"}}, {"energy_eV": 3000, "distance_Å": {"r²SCAN": 0.1601, "LDA": 0.1599, "PBE0": 0.1601, "ωB97M-V": 0.1602, "Hartree–Fock": 0.1603, "MP2": 0.1601, "CCSD(T)": 0.1601, "ZBL": 0.1558, "Kr–C": 0.1621, "Molière": 0.158}, "formulas'_errors_in_%_of_r²SCAN's_distance": {"ZBL": -2.7, "Kr–C": 1.2, "Molière": -1.3}, "of_the_methods_but_Hartree–Fock": {"spread_in_%_of_r²SCAN's_distance": 0.1, "against_ZBL": "all stop the atoms farther apart"}}]}, "momentum_transfer_cross_section": {"about": "The classical scattering integral of 1 − cos θ over the impact area, at that energy in the centre-of-mass frame, by our own quadrature. A calculated curve counts only where it's positive, so the pair's attraction is left out. The nuclear stopping is the energy that the moving atom loses to one at rest, integrated over the impact area, and so is that area times half its loss in a head-on collision. It's for the elements' mean masses, and leaves out electronic stopping.", "values": [{"energy_eV": 100, "area_Å²": {"r²SCAN": 1.75, "LDA": 1.71, "PBE0": 1.74, "ωB97M-V": 1.75, "Hartree–Fock": 1.78, "MP2": 1.75, "CCSD(T)": 1.75, "ZBL": 1.85, "Kr–C": 2.2, "Molière": 2.58}, "formulas'_errors_in_%_of_r²SCAN's_area": {"ZBL": 6.1, "Kr–C": 25.8, "Molière": 47.7}, "nuclear_stopping": {"N on Mg": {"energy_in_the_laboratory_eV": 158, "eV_Å²": {"r²SCAN": 128.0, "ZBL": 135.0}}, "Mg on N": {"energy_in_the_laboratory_eV": 274, "eV_Å²": {"r²SCAN": 221.0, "ZBL": 235.0}}}}, {"energy_eV": 300, "area_Å²": {"r²SCAN": 0.878, "LDA": 0.869, "PBE0": 0.877, "ωB97M-V": 0.879, "Hartree–Fock": 0.886, "MP2": 0.878, "CCSD(T)": 0.879, "ZBL": 0.888, "Kr–C": 1.04, "Molière": 1.15}, "formulas'_errors_in_%_of_r²SCAN's_area": {"ZBL": 1.2, "Kr–C": 18.8, "Molière": 31.0}, "nuclear_stopping": {"N on Mg": {"energy_in_the_laboratory_eV": 473, "eV_Å²": {"r²SCAN": 193.0, "ZBL": 195.0}}, "Mg on N": {"energy_in_the_laboratory_eV": 821, "eV_Å²": {"r²SCAN": 334.0, "ZBL": 338.0}}}}, {"energy_eV": 1000, "area_Å²": {"r²SCAN": 0.373, "LDA": 0.371, "PBE0": 0.372, "ωB97M-V": 0.373, "Hartree–Fock": 0.374, "MP2": 0.373, "CCSD(T)": 0.373, "ZBL": 0.347, "Kr–C": 0.396, "Molière": 0.399}, "formulas'_errors_in_%_of_r²SCAN's_area": {"ZBL": -6.9, "Kr–C": 6.2, "Molière": 7.1}, "nuclear_stopping": {"N on Mg": {"energy_in_the_laboratory_eV": 1576, "eV_Å²": {"r²SCAN": 272.0, "ZBL": 254.0}}, "Mg on N": {"energy_in_the_laboratory_eV": 2735, "eV_Å²": {"r²SCAN": 473.0, "ZBL": 440.0}}}}, {"energy_eV": 3000, "area_Å²": {"r²SCAN": 0.135, "LDA": 0.134, "PBE0": 0.135, "ωB97M-V": 0.135, "Hartree–Fock": 0.135, "MP2": 0.135, "CCSD(T)": 0.135, "ZBL": 0.125, "Kr–C": 0.137, "Molière": 0.133}, "formulas'_errors_in_%_of_r²SCAN's_area": {"ZBL": -7.6, "Kr–C": 1.9, "Molière": -1.7}, "nuclear_stopping": {"N on Mg": {"energy_in_the_laboratory_eV": 4729, "eV_Å²": {"r²SCAN": 296.0, "ZBL": 273.0}}, "Mg on N": {"energy_in_the_laboratory_eV": 8206, "eV_Å²": {"r²SCAN": 513.0, "ZBL": 474.0}}}}]}, "electronic_states": {"about": "In r²SCAN. The screening is the energy as a share of the bare nuclei's repulsion. The spin is the excess of electrons with one spin over those with the other, or 2S. Where S² is well over S(S + 1), the determinant mixes several spin states, and its spin needn't be the true ground state's. Other methods' spins are given where their lowest configuration's differs. A dipole is positive if the second atom's end is. The next configuration's energy is over the lowest's, and is given only where one that was run lies within 1 eV. It has to differ in its numbers of σ, π, δ or φ electrons, or of doubly filled orbitals.", "values": [{"distance_Å": 0.07, "screening": 0.631, "electrons": "11 σ, 8 π", "spin": 1, "S²": 0.75, "highest_filled_level_eV": -2.06, "dipole_D": 5.46, "starts_tried": 7}, {"distance_Å": 0.1, "screening": 0.536, "electrons": "11 σ, 8 π", "spin": 1, "S²": 0.75, "highest_filled_level_eV": -1.96, "dipole_D": 6.26, "starts_tried": 8}, {"distance_Å": 0.125, "screening": 0.47, "electrons": "11 σ, 8 π", "spin": 1, "S²": 0.75, "highest_filled_level_eV": -1.77, "dipole_D": 3.97, "starts_tried": 9}, {"distance_Å": 0.15, "screening": 0.416, "electrons": "11 σ, 8 π", "spin": 1, "S²": 0.75, "highest_filled_level_eV": -2.54, "dipole_D": -0.51, "starts_tried": 7}, {"distance_Å": 0.2, "screening": 0.336, "electrons": "11 σ, 8 π", "spin": 1, "S²": 0.76, "highest_filled_level_eV": -8.91, "dipole_D": -0.91, "next_configuration_eV": 0.32, "starts_tried": 6}, {"distance_Å": 0.25, "screening": 0.277, "electrons": "12 σ, 7 π", "spin": 1, "S²": 0.76, "highest_filled_level_eV": -7.4, "dipole_D": -1.78, "next_configuration_eV": 0.57, "starts_tried": 6}, {"distance_Å": 0.3, "screening": 0.227, "electrons": "12 σ, 7 π", "spin": 1, "S²": 0.76, "highest_filled_level_eV": -6.88, "dipole_D": -1.58, "next_configuration_eV": 0.46, "starts_tried": 6}, {"distance_Å": 0.35, "screening": 0.185, "electrons": "12 σ, 7 π", "spin": 1, "S²": 0.76, "highest_filled_level_eV": -6.51, "dipole_D": -1.46, "next_configuration_eV": 0.21, "starts_tried": 9}, {"distance_Å": 0.4, "screening": 0.15, "electrons": "11 σ, 8 π", "spin": 1, "S²": 0.93, "highest_filled_level_eV": -5.62, "dipole_D": 1.61, "next_configuration_eV": 0.29, "starts_tried": 11}, {"distance_Å": 0.45, "screening": 0.122, "electrons": "11 σ, 8 π", "spin": 1, "S²": 0.79, "highest_filled_level_eV": -5.48, "dipole_D": 1.86, "starts_tried": 9}, {"distance_Å": 0.5, "screening": 0.0993, "electrons": "11 σ, 8 π", "spin": 1, "S²": 0.76, "highest_filled_level_eV": -5.71, "dipole_D": 1.73, "starts_tried": 6}, {"distance_Å": 0.6, "screening": 0.0672, "electrons": "11 σ, 8 π", "spin": 1, "S²": 0.75, "highest_filled_level_eV": -5.35, "dipole_D": 1.38, "starts_tried": 6}, {"distance_Å": 0.7, "screening": 0.0473, "electrons": "11 σ, 8 π", "spin": 1, "S²": 0.75, "highest_filled_level_eV": -5.11, "dipole_D": 1.28, "starts_tried": 5}, {"distance_Å": 0.8, "screening": 0.0347, "electrons": "11 σ, 8 π", "spin": 1, "S²": 0.75, "highest_filled_level_eV": -5.03, "dipole_D": 1.28, "starts_tried": 5}, {"distance_Å": 0.9, "screening": 0.0262, "electrons": "11 σ, 8 π", "spin": 1, "S²": 0.75, "highest_filled_level_eV": -4.99, "dipole_D": 1.3, "starts_tried": 5}, {"distance_Å": 1.0, "screening": 0.0199, "electrons": "11 σ, 8 π", "spin": 1, "S²": 0.75, "highest_filled_level_eV": -4.98, "dipole_D": 1.49, "starts_tried": 5}, {"distance_Å": 1.1, "screening": 0.0148, "electrons": "11 σ, 8 π", "spin": 1, "S²": 0.75, "highest_filled_level_eV": -5.12, "dipole_D": 2.36, "starts_tried": 6}, {"distance_Å": 1.2, "screening": 0.0105, "electrons": "11 σ, 8 π", "spin": 1, "S²": 0.75, "highest_filled_level_eV": -5.42, "dipole_D": 3.95, "starts_tried": 8}, {"distance_Å": 1.3, "screening": 0.00711, "electrons": "11 σ, 8 π", "spin": 1, "S²": 0.75, "highest_filled_level_eV": -4.97, "dipole_D": 5.43, "next_configuration_eV": 0.22, "starts_tried": 10}, {"distance_Å": 1.4, "screening": 0.00424, "electrons": "12 σ, 7 π", "spin": 1, "S²": 1.39, "highest_filled_level_eV": -4.98, "dipole_D": 2.76, "next_configuration_eV": 0.38, "starts_tried": 11}, {"distance_Å": 1.5, "screening": 0.00206, "electrons": "12 σ, 7 π", "spin": 1, "S²": 1.37, "highest_filled_level_eV": -5.13, "dipole_D": 3.22, "next_configuration_eV": 0.56, "starts_tried": 14}, {"distance_Å": 1.6, "screening": 0.00061, "electrons": "12 σ, 7 π", "spin": 1, "S²": 1.37, "highest_filled_level_eV": -4.89, "dipole_D": 3.59, "next_configuration_eV": 0.57, "starts_tried": 13}, {"distance_Å": 1.8, "screening": -0.000764, "electrons": "12 σ, 7 π", "spin": 1, "S²": 1.4, "highest_filled_level_eV": -4.48, "dipole_D": 4.11, "spin_in_other_methods": {"PBE0": 3, "ωB97M-V": 3, "Hartree–Fock": 3, "MP2": 3, "CCSD(T)": 3}, "next_configuration_eV": 0.0, "starts_tried": 15}, {"distance_Å": 2.0, "screening": -0.00157, "electrons": "13 σ, 6 π", "spin": 3, "S²": 3.76, "highest_filled_level_eV": -4.68, "dipole_D": 2.26, "next_configuration_eV": 0.85, "starts_tried": 11}]}, "convergence_with_the_basis": [{"distance_Å": 0.15, "r²SCAN_eV": {"double_zeta": 3363.2, "triple_zeta": 3353.8, "quadruple_zeta": 3353.5}, "triple_over_quadruple_in_%": 0.0}, {"distance_Å": 0.45, "r²SCAN_eV": {"double_zeta": 330.2, "triple_zeta": 327.8, "quadruple_zeta": 327.6}, "triple_over_quadruple_in_%": 0.0}, {"distance_Å": 0.9, "r²SCAN_eV": {"double_zeta": 35.79, "triple_zeta": 35.24, "quadruple_zeta": 35.2}, "triple_over_quadruple_in_%": 0.1}, {"distance_Å": 1.4, "r²SCAN_eV": {"double_zeta": 3.743, "triple_zeta": 3.661, "quadruple_zeta": 3.653}, "triple_over_quadruple_in_%": 0.2}], "against_VASP": {"about": "How close VASP's PAW files can come. These are other runs than those above: r²SCAN without spin and with Fermi smearing of 0.3 eV, for the pair and its atoms, so that both codes treat spin and occupations alike. The values are free energies. VASP had its PBE-made files, a cubic box of 11 Å and the stated cutoff. Its error is against PySCF with all electrons, and includes those of its frozen cores, its overlapping spheres, its cutoff and its box, and that of PySCF's basis. The box's reached 3.5% in tests with Cs, at 3 eV. VASP's error is given as a percentage only where the all-electron repulsion is over 3 eV. A null is a run that didn't converge or finish, as VASP's may not where its spheres overlap far.", "values": [{"distance_Å": 0.5, "all_electrons_eV": 237.3, "VASP_eV": {"N and Mg at 400 eV": 135.3, "N and Mg_pv at 500 eV": 293.8, "N_h_GW and Mg_sv_GW at 900 eV": 267.5}, "error_in_%": {"N and Mg at 400 eV": -43.0, "N and Mg_pv at 500 eV": 23.8, "N_h_GW and Mg_sv_GW at 900 eV": 12.7}}, {"distance_Å": 0.6, "all_electrons_eV": 132.7, "VASP_eV": {"N and Mg at 400 eV": 93.84, "N and Mg_pv at 500 eV": 167.5, "N_h_GW and Mg_sv_GW at 900 eV": 146.7}, "error_in_%": {"N and Mg at 400 eV": -29.3, "N and Mg_pv at 500 eV": 26.2, "N_h_GW and Mg_sv_GW at 900 eV": 10.5}}, {"distance_Å": 0.7, "all_electrons_eV": 78.91, "VASP_eV": {"N and Mg at 400 eV": 67.17, "N and Mg_pv at 500 eV": 97.2, "N_h_GW and Mg_sv_GW at 900 eV": 84.65}, "error_in_%": {"N and Mg at 400 eV": -14.9, "N and Mg_pv at 500 eV": 23.2, "N_h_GW and Mg_sv_GW at 900 eV": 7.3}}, {"distance_Å": 0.8, "all_electrons_eV": 49.6, "VASP_eV": {"N and Mg at 400 eV": 48.99, "N and Mg_pv at 500 eV": 58.03, "N_h_GW and Mg_sv_GW at 900 eV": 51.68}, "error_in_%": {"N and Mg at 400 eV": -1.2, "N and Mg_pv at 500 eV": 17.0, "N_h_GW and Mg_sv_GW at 900 eV": 4.2}}, {"distance_Å": 0.9, "all_electrons_eV": 32.34, "VASP_eV": {"N and Mg at 400 eV": 34.59, "N and Mg_pv at 500 eV": 35.77, "N_h_GW and Mg_sv_GW at 900 eV": 33.06}, "error_in_%": {"N and Mg at 400 eV": 7.0, "N and Mg_pv at 500 eV": 10.6, "N_h_GW and Mg_sv_GW at 900 eV": 2.2}}, {"distance_Å": 1.0, "all_electrons_eV": 21.13, "VASP_eV": {"N and Mg at 400 eV": 23.06, "N and Mg_pv at 500 eV": 22.44, "N_h_GW and Mg_sv_GW at 900 eV": 21.45}, "error_in_%": {"N and Mg at 400 eV": 9.1, "N and Mg_pv at 500 eV": 6.2, "N_h_GW and Mg_sv_GW at 900 eV": 1.5}}, {"distance_Å": 1.1, "all_electrons_eV": 13.27, "VASP_eV": {"N and Mg at 400 eV": 14.43, "N and Mg_pv at 500 eV": 13.86, "N_h_GW and Mg_sv_GW at 900 eV": 13.45}, "error_in_%": {"N and Mg at 400 eV": 8.7, "N and Mg_pv at 500 eV": 4.5, "N_h_GW and Mg_sv_GW at 900 eV": 1.4}}, {"distance_Å": 1.2, "all_electrons_eV": 7.639, "VASP_eV": {"N and Mg at 400 eV": 8.274, "N and Mg_pv at 500 eV": 8.005, "N_h_GW and Mg_sv_GW at 900 eV": 7.743}, "error_in_%": {"N and Mg at 400 eV": 8.3, "N and Mg_pv at 500 eV": 4.8, "N_h_GW and Mg_sv_GW at 900 eV": 1.4}}, {"distance_Å": 1.3, "all_electrons_eV": 3.675, "VASP_eV": {"N and Mg at 400 eV": 4.025, "N and Mg_pv at 500 eV": 3.917, "N_h_GW and Mg_sv_GW at 900 eV": 3.739}, "error_in_%": {"N and Mg at 400 eV": 9.5, "N and Mg_pv at 500 eV": 6.6, "N_h_GW and Mg_sv_GW at 900 eV": 1.7}}, {"distance_Å": 1.4, "all_electrons_eV": 0.903, "VASP_eV": {"N and Mg at 400 eV": 1.101, "N and Mg_pv at 500 eV": 1.054, "N_h_GW and Mg_sv_GW at 900 eV": 0.941}}, {"distance_Å": 1.5, "all_electrons_eV": -0.954, "VASP_eV": {"N and Mg at 400 eV": -0.844, "N and Mg_pv at 500 eV": -0.859, "N_h_GW and Mg_sv_GW at 900 eV": -0.928}}, {"distance_Å": 1.6, "all_electrons_eV": -2.111, "VASP_eV": {"N and Mg at 400 eV": -2.048, "N and Mg_pv at 500 eV": -2.051, "N_h_GW and Mg_sv_GW at 900 eV": -2.096}}, {"distance_Å": 1.8, "all_electrons_eV": -3.078, "VASP_eV": {"N and Mg at 400 eV": -3.054, "N and Mg_pv at 500 eV": -3.05, "N_h_GW and Mg_sv_GW at 900 eV": -3.07}}]}, "notes_on_the_results": {"doubts": ["At 1.3 Å a coupled-cluster amplitude is over 0.25, so one determinant describes the pair poorly, and MP2 and CCSD(T) are less sure there."]}, "run_times": ["a free atom's levels in PySCF, in r²SCAN and then Hartree–Fock, to choose its frozen core, 2 runs (1 atoms): 2 s each on 16 vCPUs (AMD EPYC).", "all-electron runs of a free atom in PySCF: a search of its configurations in r²SCAN, and then LDA, PBE0, ωB97M-V, Hartree–Fock, MP2 and CCSD(T), 2 runs (1 atoms): 9 to 51 s each on 16 vCPUs (AMD EPYC).", "all-electron runs of the pair at each distance in PySCF: a search of its configurations in r²SCAN, and then LDA, PBE0, ωB97M-V, Hartree–Fock, MP2 and CCSD(T) (2 atoms): 472 s on 16 vCPUs (AMD EPYC).", "a search of the pair's configurations, in all-electron Hartree–Fock in PySCF (2 atoms): 89 s on 16 vCPUs (AMD EPYC).", "all-electron r²SCAN single points without spin in PySCF, of the pair and its atoms (2 atoms): 25 s on 16 vCPUs (AMD EPYC)."]}